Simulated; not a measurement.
{"formula": "Dy4GaSbS9", "space_group": "Aea2", "property": "the gap and the moments in a hybrid functional", "method": {"name": "a hybrid functional, starting from the crystal as relaxed in r²SCAN", "program": "dft", "settings": {"hybrid": "r2SCAN0"}, "run_in": "r²SCAN0", "as_run": ["The DFT code calculated the crystal as relaxed in r²SCAN, with no atom moved, in r²SCAN0, which has 25% exact exchange at every range, with the rest of exchange and correlation from r²SCAN."], "in_general": "Bands and any moments are made self-consistent in the hybrid from the ground state's magnetic order, with atoms held and without spin–orbit coupling. The less a crystal screens, the more exact exchange it needs. In our tests against 125 nonmagnetic solids' measured gaps, HSE06 was mostly nearer where PBE0 gave under 5 eV, which averaged 0.5 too wide. PBE0 was nearer above. Beyond 6.5 eV both fell short. The DFT code gives the levels and the moments, and our own scripts find the band edges among them.", "caveats": ["The 4f electrons of Dy are held in the core, so these bands lack their levels, some of which may really lie inside a gap.", "Our PAW files hold the 4f electrons of Dy in the core, as those of a trivalent ion, so its 4f moments and levels are left out unless a method treats that shell by name."]}, "notes": ["The DFT code calculated the crystal as relaxed in r²SCAN, with no atom moved, in r²SCAN0, which has 25% exact exchange at every range, with the rest of exchange and correlation from r²SCAN.", "The 4f electrons of Dy are held in the core, so these bands lack their levels, some of which may really lie inside a gap."], "values": {"band_gap_by_r²SCAN0_in_eV": 4.05}, "structure": {"cell": {"a": 13.488, "b": 13.842, "c": 14.099}, "sites": [["Dy", "8b", 0.0995, 0.1716, 0], ["Dy", "8b", 0.1039, 0.1093, 0.4534], ["Dy", "8b", 0.1865, 0.1659, 0.719], ["Dy", "8b", 0.1883, 0.3902, 0.4919], ["Ga", "8b", 0.0903, 0.3947, 0.2272], ["Sb", "8b", 0.1141, 0.4204, 0.7634], ["S", "4a", 0, 0, 0.0081], ["S", "4a", 0, 0, 0.6341], ["S", "8b", 0.014, 0.1928, 0.8197], ["S", "8b", 0.0695, 0.254, 0.575], ["S", "8b", 0.0819, 0.0945, 0.257], ["S", "8b", 0.0996, 0.4093, 0.9366], ["S", "8b", 0.1886, 0.3005, 0.1322], ["S", "8b", 0.1968, 0.4866, 0.316], ["S", "8b", 0.2442, 0.2321, 0.3873], ["S", "8b", 0.2464, 0.0578, 0.0713]], "relaxed_in": "r²SCAN", "starting_structure": "a measured one from the Crystallography Open Database"}, "notes_on_the_results": {"notes": ["Band gap (r²SCAN0): 4.05 eV, indirect, from a point near k = (0.35, 0.03, 0) to the zone-boundary point k = (0.5, 0, 1). The least direct gap is 4.09 eV, at a point near k = (0.28, 0.04, 0.06). r²SCAN's own gap is 2.61 eV, from a point near k = (0.35, 0.03, 0) to the zone-boundary point k = (0, 0, 1), and its least direct gap is 2.66 eV. Here k is in the reciprocal axes of the conventional cell."]}, "run_times": {"this_calculation": ["r²SCAN0 single point with band energies (60 atoms, 4 k-points, bands at 6 k-points): 15 min on 32 vCPUs (AMD EPYC)."]}}